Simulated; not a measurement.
{"property": "XPS core-level shifts at a defect", "host": "bixbyite Y₂O₃", "formula": "Y2O3", "space_group": "Ia-3", "defect": "Al on a site of Y next to Al on a site of Y", "symbol": "Al_Y–Al_Y(0)", "charge": 0, "series": ["Core-level shifts of Al in bixbyite Y₂O₃", "Core-level shifts of the host's atoms around a guest on a site of Y next to Al on a site of Y in bixbyite Y₂O₃"], "method": "Every value is calculated by DFT, and not measured, in the plane-wave PAW program VASP 6.6.1. The cell has 160 sites, on a lattice from r²SCAN in our DFT code, with one mean-value k-point, a cutoff of 410 eV and the PAW files Al_GW, O and Y_sv. The start is the lowest state of this charge in an earlier search of many sites, shapes and spins, in r²SCAN and HSE06. Its relaxation is in the meta-GGA r²SCAN, as a closed shell. That state's bonds, charges and core levels are used to choose at most three atoms, within 5.5 Å of the defect. On that structure, r²SCAN, the screened hybrid HSE06 and the GGA PBEsol give each one's binding energy as the difference of two total energies (ΔSCF), without and with a whole core hole. Its electron leaves the cell, the valence electrons relax, and the atoms and the other core electrons are held. The hole has no spin, and there is no spin–orbit coupling. Such an energy holds a constant of the PAW file, so only its shift is given, from a reference in the same supercell. Our own code aligns each cell with the perfect one by its far atoms' core levels, and takes out the potential of a charged defect's images, as Kumagai and Oba's point charges (Phys. Rev. B 89, 195205) in the crystal's calculated static permittivity. Bader charges are from critic2, with the smooth valence density summed in the whole density's basins, so they can differ from all-electron ones. The warm-ups start from neutral atoms' density, which in a charged cell draws a harmless warning from VASP's mixer (BRMIX).", "definitions": "A positive shift is to a higher binding energy. It's that between two peaks of one sample, with one Fermi level, in the limit of few defects. A defect that moves the Fermi level also moves all the peaks together, which isn't counted. A charged defect's own potential is counted, with no screening by free carriers or by a nearby defect of the other sign. The initial-state part is from the Kohn–Sham core level in the ground state, and the screening part is the rest, which is negative where the electrons screen the hole better than at the reference. The final state is the one that an SCF with a closed shell reached, and there are no satellites, widths or intensities. Few atoms lie beside a dilute defect, so a shift doesn't show that its peak could be seen. A small v is a vacancy.", "lab_check": "This method missed its lab check, whose mark was a mean miss of 25%. On 36 shifts of a host's atom with one or two known bonds changed, r²SCAN's mean miss was 0.63 eV, or 56% of the measured shifts' mean size (59% in HSE06 and 52% in PBEsol). Of the 34 that were measured at 0.3 eV or more, it gave 33 the right sign and 1 almost no shift, but it gave the smaller shift of Si–H in silicon the wrong sign. All are lines of O, C, Si, Ge or As, so no metal's line was checked, and none was measured at a lone defect in a bulk crystal. They are of the same bond at a surface, at an interface or in a film, where its strain, screening and charge differ. Our shift was too large in 13 of the 14 where our defect was charged (mostly O–H), and too small in 15 of the 22 where it was neutral. On 6 shifts between two forms of a guest, mostly in heavily doped or implanted samples, r²SCAN's mean miss was 2.55 eV (89%), with every sign right. Most of that miss is from two shifts in SiO₂ between forms of opposite charge, which it made about 2.5 times too large.", "known_error": "In our tests in r²SCAN, a cell about twice as large moved 35 shifts at 16 charged defects by a mean 0.02 eV (1.5% of their mean size) and at most 0.08, and 12 shifts at 6 neutral ones by a mean 0.04 eV (6%) and at most 0.15, at a deep defect in silicon. A cutoff of 600 eV with harder PAW files for the light elements moved 20 shifts by a mean 0.01 eV (0.7%). Like atoms' core levels in the perfect cells differ by up to 0.04 eV, and mostly by under 0.01, so a shift of under 0.1 eV means little. Searching 61 defects again, with three times the random moves, found a lower state at 7 of their 183 stable charges (4%).", "notes": ["In our tests on a few gas molecules, the frozen core of this PAW file for Al put two Al 2p shifts a mean 0.15 eV (12%) off all-electron ΔSCF's in PySCF."], "lines": [{"line": "Al 2p", "atom": "Al1", "which": "the defect's own Al", "neighbours_in_r²SCAN": "4 O at 1.82 to 1.89 Å", "Bader_charge_in_r²SCAN_e": 2.48, "against": "the line of Al_Y(0) in the same crystal", "shift_eV": {"r²SCAN": -0.36, "HSE06": -0.37, "PBEsol": -0.33}, "agreement_between_methods": "The three methods agree on the sign. They span 0.04 eV, or 11% of their mean size.", "parts_in_r²SCAN_eV": {"initial_state": -0.38, "screening": 0.02}, "alignment_and_images_included_in_r²SCAN_eV": -0.04, "reference_sites_in_r²SCAN": [{"neighbours": "4 O at 1.85 to 1.89 Å", "Bader_charge_e": 2.48}]}, {"line": "Al 2p", "atom": "Al2", "which": "the defect's own Al", "neighbours_in_r²SCAN": "5 O at 1.85 to 2.05 Å", "Bader_charge_in_r²SCAN_e": 2.49, "against": "the line of Al_Y(0) in the same crystal", "shift_eV": {"r²SCAN": -0.01, "HSE06": -0.02, "PBEsol": -0.02}, "agreement_between_methods": "The three methods agree that it's within 0.1 eV of zero. They span 0.01 eV.", "parts_in_r²SCAN_eV": {"initial_state": 0.07, "screening": -0.08}, "alignment_and_images_included_in_r²SCAN_eV": -0.04, "reference_sites_in_r²SCAN": [{"neighbours": "4 O at 1.85 to 1.89 Å", "Bader_charge_e": 2.48}]}, {"line": "O 1s", "atom": "O7", "which": "the O whose bonds the defect changes most, or one of several such, which is on or near a site of its own, 1.9 Å from the nearest part of the defect", "neighbours_in_r²SCAN": "1 Al at 1.86 Å and 2 Y at 2.21 to 2.26 Å", "Bader_charge_in_r²SCAN_e": -1.52, "against": "the line of O in the perfect crystal", "shift_eV": {"r²SCAN": -0.45, "HSE06": -0.48, "PBEsol": -0.44}, "agreement_between_methods": "The three methods agree on the sign. They span 0.04 eV, or 9% of their mean size.", "parts_in_r²SCAN_eV": {"initial_state": -0.57, "screening": 0.12}, "alignment_and_images_included_in_r²SCAN_eV": -0.06, "reference_sites_in_r²SCAN": [{"neighbours": "4 Y at 2.25 to 2.33 Å", "Bader_charge_e": -1.47}]}], "structure_in_r²SCAN": {"shape": "One Al lies 0.34 Å from a 6-fold site of Y, with 4 O at 1.82 to 1.89 Å. One Al lies 0.39 Å from a 6-fold site of Y, with 5 O at 1.85 to 2.05 Å. Those two atoms are 4.08 Å apart. The site of Y that holds Al is of kind 2 of 2, which has 6 O at 2.25 to 2.33 Å in the perfect crystal. The site of Y that holds Al is of kind 1 of 2, which has 6 O at 2.28 Å in the perfect crystal.", "largest_force_eV_per_Å": 0.02, "triplet_above_the_closed_shell_at_this_structure_and_k_point_eV": 4.48, "nearest_and_most_shifted_atoms": {"columns": "atom, x, y and z (Å from the defect's middle), Bader charge (e), and initial-state shift (eV; Al 2p, O 1s and Y 3d) from its own site in the perfect crystal, or for one of the defect's own atoms from its reference", "rows": ["Al1 1.450 0.163 -1.429 +2.48 -0.38", "Al2 -1.450 -0.163 1.429 +2.49 +0.07", "O3 0.800 1.420 -0.289 -1.55 -0.46", "O4 2.643 1.039 -2.502 -1.56 +0.10", "O5 2.549 -0.862 -0.355 -1.56 +0.16", "O6 -2.668 -1.270 2.268 -1.54 +0.06", "O7 -0.588 -1.309 0.245 -1.52 -0.57", "O8 0.554 -1.043 -2.573 -1.58 +0.10", "O9 -2.373 0.881 0.030 -1.54 -0.05", "O10 -2.028 1.329 2.606 -1.53 -0.08", "O11 0.016 -0.780 2.719 -1.52 -0.13", "O12 -0.278 1.771 -2.868 -1.43 -0.52", "Y13 -1.185 -2.551 3.583 +2.19 +0.05", "Y14 -3.470 0.055 3.957 +2.20 -0.01", "Y15 1.298 -2.072 1.224 +2.21 +0.14", "Y16 -3.723 2.316 1.318 +2.19 +0.10", "Y17 4.056 0.112 1.265 +2.21 +0.17", "Y18 -4.110 0.058 -1.333 +2.20 +0.19", "Y19 1.489 -2.856 -3.952 +2.20 +0.32", "O20 -2.228 3.876 -2.603 -1.46 -0.23"]}, "references": {"Al_Y(0)": "One Al lies on a 6-fold site of Y, with 4 O at 1.85 to 1.89 Å. The site of Y that holds Al is of kind 2 of 2, which has 6 O at 2.25 to 2.33 Å in the perfect crystal."}, "primitive_cell_Å": ["5.3045 5.3045 5.3045", "5.3045 -5.3045 -5.3045", "-5.3045 5.3045 -5.3045"], "supercell_matrix": [[-1, 1, 0], [0, -1, 1], [1, 2, 1]], "nearest_image_Å": 15}, "run_times": ["r²SCAN relaxation in VASP, with core levels and a triplet's single point, 2 runs (160 atoms): 1,263 to 1,710 s each on 16 vCPUs (AMD EPYC, Intel Xeon).", "r²SCAN relaxation of the perfect cell in VASP, with core levels and Bader charges (160 atoms): 566 s on 16 vCPUs (AMD EPYC).", "r²SCAN single point in VASP, and its Bader charges in critic2, 3 runs (160 atoms): 474 to 779 s each on 16 vCPUs (AMD EPYC, Intel Xeon).", "r²SCAN single points without a core hole and with each, in VASP, from a semilocal warm-up, 3 runs (160 atoms): 532 to 2,161 s each on 16 vCPUs (AMD EPYC).", "HSE06 single point without a core hole, in VASP, from a semilocal warm-up, 3 runs (160 atoms): 3,483 to 4,765 s each on 16 vCPUs (AMD EPYC).", "HSE06 single point with a core hole, in VASP, from a semilocal warm-up, 5 runs (160 atoms): 2,608 to 4,198 s each on 16 vCPUs (AMD EPYC, Intel Xeon).", "PBEsol single points without a core hole and with each, in VASP, from a semilocal warm-up, 3 runs (160 atoms): 437 to 606 s each on 16 vCPUs (AMD EPYC, Intel Xeon).", "PBEsol single point without a core hole, in VASP, from a semilocal warm-up (160 atoms): 256 s on 16 vCPUs (AMD EPYC)."]}